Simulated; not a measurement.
{"formula": "Li5HF4", "space_group": "R-3m", "property": "refractive index and optical absorption", "method": {"name": "r²SCAN by independent particles, moved to HSE06's gap, without excitons, local fields, phonons or spin–orbit coupling", "program": "dft", "known_error": "In our tests on 54 crystals with direct gaps over 1.2 eV, it missed the refractive index measured below the gap by 3% on average, while Abbe numbers were about a quarter too high, and absorption near the edge was often only half the measured."}, "notes": ["The onsets rest on HSE06's gap, which is too narrow in such halides, and leave out excitons, which lower a real edge and so take back part of that error. In our tests on five, that gap lay from 1.5 eV under the measured edge of absorption to 0.3 above it.", "Coordinates of k are in the reciprocal axes of the conventional cell.", "The remaining notes are on the crystal's structure and ground state.", "The gap in r²SCAN is typically 20 to 30% too narrow, by our tests."], "structure": {"cell": {"a": 2.823, "c": 34.691}, "sites": [["Li", "3a", 0, 0, 0], ["Li", "6c", 0, 0, 0.2006], ["Li", "6c", 0, 0, 0.3997], ["H", "3b", 0, 0, 0.5], ["F", "6c", 0, 0, 0.0996], ["F", "6c", 0, 0, 0.3001]], "relaxed_in": "r²SCAN", "starting_structure": "a calculated one from the Alexandria database"}, "values": {"refractive_index_at_long_wavelengths": 1.47, "electronic_permittivity": 2.17, "refractive_index_at_589_nm": 1.49, "refractive_index_at_589_nm_by_polarisation": {"across c": 1.5, "along c": 1.47}, "birefringence_at_long_wavelengths": 0.025, "birefringence_at_589_nm": 0.029, "abbe_number": 57, "onset_of_direct_absorption_at_1_per_μm_eV": 7.08, "onset_above_band_gap_eV": 0.58, "onset_of_direct_absorption_at_10_per_μm_eV": 7.08, "direct_absorption_at_589_nm_per_μm": 0, "efficiency_of_an_ideal_solar_cell_0.5_μm_thick_by_direct_absorption_percent": 0.0}, "ground_state": {"method": "r²SCAN", "program": "dft", "energy_above_hull_meV_per_atom": 7, "magnetic_order": "none"}, "notes_on_the_results": {"notes": ["Every transition is moved up by 0.60 eV, which makes the least direct gap 7.08 eV, as in HSE06. The band gap in HSE06 is 6.50 eV, and without phonons nothing is absorbed between the two.", "The transition across r²SCAN's least direct gap, at the zone-boundary point k = (0, 0.5, 1), is allowed: its Kane energy 2|p|²/m is 6.03 eV, as a mean over polarisations (8.5 across c and 1.0 along c).", "Up to 14 eV, the mean ε₂, smoothed by 0.1 eV, has peaks of 2.1 at 7.3 eV, 3.2 at 10.3 eV and 2.1 at 13.4 eV."]}, "run_times": {"this_property": ["HSE06 single point with band energies (10 atoms, 100 k-points, bands at 2 k-points): 5 s on 16 vCPUs (Intel Xeon).", "r²SCAN single point with independent-particle optics (10 atoms, 200 k-points, 46 bands, k·p interpolation between the k-points): 17 s on 4 vCPUs (Intel Xeon).", "r²SCAN single point with independent-particle optics (10 atoms, 200 k-points, 1 k-point for the optics, 17 empty bands): 5 s on 4 vCPUs (Intel Xeon).", "Together these used 2.8 vCPU-minutes."]}}